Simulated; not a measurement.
{"formula": "BiSb3Te3S3", "space_group": "Cm", "property": "effective masses", "method": {"name": "r²SCAN+rVV10 without spin–orbit coupling or phonons, as the bare bands' conductivity masses, averaged over each edge's carriers at 300 K", "program": "The DFT code and BoltzTraP2 26.3.1"}, "notes": ["The layers lie in the bc plane.", "A carrier's mass is the harmonic mean over directions.", "The distance to the next band is the least at one k-point, among the states within 0.1 eV of the edge.", "Spin–orbit coupling on its heavy atoms can change the masses markedly.", "The remaining notes are on the crystal's structure and ground state.", "The ground state's two gaps alone don't show whether spin–orbit coupling has inverted the bands.", "Without spin–orbit coupling, the gap in r²SCAN+rVV10 of a compound of Pb, Bi or Po can be far wider than the real one, as it is in PbTe and Bi₂Te₃.", "With spin–orbit coupling a gap in r²SCAN+rVV10 is usually too narrow, unless the bands are inverted, so it needn't be nearer the real one than the gap without."], "caution": "Some of these results are doubtful; see the notes after them.", "values": {"electron_mass_mₑ": 0.22, "electron_masses_by_direction_mₑ": {"along b": 0.15, "at 2° from c": 0.19, "at 2° from the normal to the bc plane": 0.58}, "electron_mass_within_layers_mₑ": 0.17, "electron_density_of_states_mass_mₑ": 0.23, "effective_density_of_conduction_states_at_300_K_per_cm3": 2.7e+18, "conduction_bottom_at": "Γ", "distance_to_the_next_conduction_band_eV": 0.61, "hole_mass_mₑ": 0.24, "hole_masses_by_direction_mₑ": {"along b": 0.2, "at 22° from [101]": 0.21, "at 30° from [10−1]": 0.37}, "hole_mass_within_layers_mₑ": 0.24, "hole_density_of_states_mass_mₑ": 0.23, "effective_density_of_valence_states_at_300_K_per_cm3": 2.8e+18, "valence_top_at": "Γ", "distance_to_the_next_valence_band_eV": 0.92}, "structure": {"cell": {"a": 20.288, "b": 4.116, "c": 7.189, "beta": 97.54}, "sites": [["Bi", "2a", 0, 0, 0], ["Sb", "2a", 0.1739, 0, 0.3884], ["Sb", "2a", 0.4909, 0, 0.5049], ["Sb", "2a", 0.6637, 0, 0.9106], ["Te", "2a", 0.4063, 0, 0.7968], ["Te", "2a", 0.757, 0, 0.5866], ["Te", "2a", 0.9064, 0, 0.3058], ["S", "2a", 0.0842, 0, 0.715], ["S", "2a", 0.2341, 0, 0.0977], ["S", "2a", 0.5848, 0, 0.1845]], "relaxed_in": "r²SCAN+rVV10", "starting_structure": "a calculated one, made by putting other elements into a structure from the Materials Project or the Crystallography Open Database and relaxing it with the learned potential PET-OMat"}, "ground_state": {"method": "r²SCAN+rVV10", "program": "dft", "energy_above_hull_meV_per_atom": 31, "magnetic_order": "none"}, "notes_on_the_results": {"notes": ["Spin–orbit coupling may invert these bands, which would make these masses false.", "The remaining notes are on the crystal's structure and ground state.", "The crystal's relaxation moved far from the starting structure."], "on_the_method": {"known_error": "Spin–orbit coupling takes much of this crystal's gap, so these masses can be far off, which our tests don't cover."}}, "run_times": {"this_property": ["r²SCAN+rVV10 single point with band energies, 6 runs (10 atoms, 100 k-points): from 15 s (bands at 58 k-points) to 28 s (bands at 320 k-points) on 16 vCPUs (AMD EPYC), summing to 2.2 min.", "BoltzTraP2, band interpolation and Boltzmann transport (10 atoms, 2 bands, 521 irreducible k-points): 24 s on 4 vCPUs (AMD EPYC).", "Together these used 37 vCPU-minutes."]}}